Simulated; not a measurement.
{"formula": "W18O49", "space_group": "P2/m", "property": "relaxed structure and ground state", "method": {"name": "rev-vdW-DF2", "program": "VASP 6.6.1", "in_general": "The crystal is relaxed with density functional theory in VASP, a plane-wave PAW code, using rev-vdW-DF2, a nonlocal van der Waals functional, with spin. DFT starts from a learned potential's guess (PET-MAD or PET-OMat) where that lies near the starting structure, and from the starting structure too where the guess goes far. A few collinear magnetic orders are tried wherever a moment survives, and the relaxation keeps the starting symmetry unless such an order lowers it. All this is at 0 K, for perfectly ordered crystals, without zero-point energy, spin–orbit coupling or a Hubbard U. VASP gives the energies, forces and stresses, and our own optimiser moves the atoms and the cell, with the stress corrected for the finite cutoff.", "caveats": ["This is the oxide that is also written WO₂.₇₂."]}, "values": {"volume_Å3_per_atom": 13.34, "density_g_per_cm3": 7.6, "formation_energy_eV_per_atom": -2.27, "band_gap_eV": 0.0, "magnetic_order": "none"}, "structure": {"cell": {"a": 14.107, "b": 3.804, "c": 17.793, "beta": 110.58}, "sites": [["W", "2m", 0.0247, 0, 0.7761], ["W", "2m", 0.0709, 0, 0.5726], ["W", "2m", 0.1246, 0, 0.0863], ["W", "2m", 0.1998, 0, 0.4137], ["W", "2m", 0.246, 0, 0.7556], ["W", "2m", 0.2849, 0, 0.9526], ["W", "2m", 0.3525, 0, 0.2789], ["W", "2m", 0.3681, 0, 0.6274], ["W", "2m", 0.4943, 0, 0.8581], ["O", "1a", 0, 0, 0], ["O", "2m", 0.0351, 0, 0.149], ["O", "2m", 0.0839, 0, 0.4628], ["O", "2m", 0.0918, 0, 0.3122], ["O", "2m", 0.097, 0, 0.6934], ["O", "2m", 0.1754, 0, 0.8407], ["O", "2m", 0.2065, 0, 0.0157], ["O", "2m", 0.2339, 0, 0.1877], ["O", "2m", 0.2248, 0, 0.6358], ["O", "2m", 0.2907, 0, 0.3581], ["O", "2m", 0.304, 0, 0.5175], ["O", "2m", 0.355, 0, 0.8685], ["O", "2m", 0.3825, 0, 0.7447], ["O", "2m", 0.4177, 0, 0.1942], ["O", "2m", 0.4129, 0, 0.035], ["O", "2m", 0.4949, 0, 0.3528], ["O", "2n", 0.0329, 0.5, 0.7772], ["O", "2n", 0.0731, 0.5, 0.5755], ["O", "2n", 0.1275, 0.5, 0.0863], ["O", "2n", 0.1962, 0.5, 0.4167], ["O", "2n", 0.2459, 0.5, 0.7566], ["O", "2n", 0.2846, 0.5, 0.9481], ["O", "2n", 0.3567, 0.5, 0.2806], ["O", "2n", 0.3654, 0.5, 0.6301], ["O", "2n", 0.487, 0.5, 0.8603]], "relaxed_in": "rev-vdW-DF2", "starting_structure": "a calculated one from the Materials Project", "before_relaxation": {"space_group": "P2/m", "cell": {"a": 14.199, "b": 3.859, "c": 18.287, "beta": 109.71}, "sites": [["W", "2m", 0.0254, 0, 0.7766], ["W", "2m", 0.083, 0, 0.5834], ["W", "2m", 0.1252, 0, 0.0849], ["W", "2m", 0.1921, 0, 0.4176], ["W", "2m", 0.2537, 0, 0.7605], ["W", "2m", 0.2865, 0, 0.9506], ["W", "2m", 0.3449, 0, 0.2797], ["W", "2m", 0.3725, 0, 0.6277], ["W", "2m", 0.4998, 0, 0.8568], ["O", "1a", 0, 0, 0], ["O", "2m", 0.0289, 0, 0.146], ["O", "2m", 0.0738, 0, 0.4687], ["O", "2m", 0.0862, 0, 0.312], ["O", "2m", 0.105, 0, 0.6998], ["O", "2m", 0.1756, 0, 0.8413], ["O", "2m", 0.2067, 0, 0.0231], ["O", "2m", 0.2267, 0, 0.1898], ["O", "2m", 0.2336, 0, 0.6398], ["O", "2m", 0.2896, 0, 0.3589], ["O", "2m", 0.3081, 0, 0.5215], ["O", "2m", 0.3619, 0, 0.8711], ["O", "2m", 0.3891, 0, 0.7455], ["O", "2m", 0.4115, 0, 0.1961], ["O", "2m", 0.4145, 0, 0.0414], ["O", "2m", 0.4882, 0, 0.3512], ["O", "2n", 0.0338, 0.5, 0.7772], ["O", "2n", 0.0812, 0.5, 0.5835], ["O", "2n", 0.1251, 0.5, 0.0878], ["O", "2n", 0.1899, 0.5, 0.4208], ["O", "2n", 0.2527, 0.5, 0.7606], ["O", "2n", 0.2853, 0.5, 0.9495], ["O", "2n", 0.3498, 0.5, 0.2793], ["O", "2n", 0.3721, 0.5, 0.6322], ["O", "2n", 0.4906, 0.5, 0.8563]]}}, "measured": ["Measured at an unlisted temperature: a = 14.028 Å, b = 3.783 Å, c = 17.704 Å and β = 110.59° (Lamire et al., Revue de Chimie Minerale 24, 369, 1987; COD 1001678). The relaxed volume is 1.6% larger. In the measured cell, the relaxed fractional coordinates put every atom within 0.05 Å of its measured place."], "notes_on_the_results": {"notes": ["Relaxed W₁₈O₄₉: space group P2/m, 67 atoms in the primitive cell, 13.34 Å³ per atom, 7.60 g/cm³", "Neighbours: W1, W3, W4, W6, W7, W8 and W9 have 6 O at 1.79 to 2.11 Å [WO₆ octahedron, uneven bonds, angles 70 to 107°]. W2 has 6 O at 1.90 to 2.06 Å and 1 W at 2.65 Å [WO₆ octahedron, angles 70 to 99°]. W5 has 7 O at 1.90 to 2.09 Å [WO₇ pentagonal bipyramid]. O1, O2, O4, O7, O8, O10, O11, O15, O17, O18, O19, O20, O21, O22, O23, O24 and O25 have 2 W at 1.81 to 1.98 Å (157 to 180° apart). O3, O5, O6, O9 and O12 have 3 W at 2.00 to 2.11 Å. O13 has 3 W (1 at 2.00, 1 at 2.02 and 1 at 2.08 Å). O14 has 2 W at 1.79 and 2.02 Å (165° apart). O16 has 2 W at 1.84 and 1.98 Å (152° apart).", "DFT ends in this structure both from the starting structure and from a learned potential's guess.", "Formation energy: −2.270 eV per atom, from bcc W (space group Im-3m) and O₂ molecules.", "Magnetism: no moments. No lower state came from starting with parallel or opposed spins. A doubled cell would be over our limit of 80 atoms, and so spins that are one cell apart couldn't be opposed, as in W–W pairs at 3.80 Å. Moments that survive only when those are opposed would have been missed.", "Band gap (rev-vdW-DF2): none, so it is a metal. Its Fermi level lies about 1.0 eV above a gap of about 0.7 eV, with 10 electrons between them for every 67 atoms. The density of states at the Fermi level, averaged over about 0.1 eV, is 0.19 per eV per atom."]}, "run_times": {"this_calculation": ["The learned potential PET-MAD, first guess at the structure, which DFT may not use (67 atoms): 29 s on 4 vCPUs (Intel Xeon).", "VASP, rev-vdW-DF2 single point, 10 runs (67 atoms): from 6.8 min (21 k-points, light settings) to 40 min (64 k-points) on 32 vCPUs, summing to 2.9 h.", "The learned potential PET-OMat, finite-difference Hessian to precondition DFT's relaxation, 3 runs (67 atoms): 29 to 39 s each on 4 vCPUs, summing to 98 s.", "VASP, rev-vdW-DF2 relaxation, 3 runs (67 atoms): from 94 min (12 k-points, 10 steps) to 3.5 h (64 k-points, 6 steps) on 32 vCPUs, summing to 6.8 h.", "VASP, rev-vdW-DF2 single point with band energies (67 atoms, 60 k-points, bands at 57 k-points): 75 min on 32 vCPUs (AMD EPYC).", "Together these used 350 vCPU-hours."]}}